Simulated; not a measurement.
{"formula": "La2Pd4ZnSn3", "space_group": "P-4m2", "property": "electric field gradients and quadrupole couplings", "method": {"name": "r²SCAN", "program": "our DFT code", "known_error": "In our tests on 74 crystals, 83 quadrupole couplings of various elements lay typically 10% from the measured ones, and within 25% four times in five, though small ones can be far off."}, "notes": ["The gradients are for atoms at rest. Vzz is the tensor's principal value of largest size. A coupling is the size of eQVzz/h, for the isotope's tabulated quadrupole moment Q (Stone, IAEA, INDC(NDS)-0833, 2021). A site's number counts its element's sites in the structure's order.", "Spin–orbit coupling is left out, which can move the gradients at and beside Sn. In our tests it moved some heavy elements' by next to nothing, and Bi's in Bi₂Se₃ by over half."], "caution": "Some of these results are doubtful; see the notes after them.", "values": {"sites": {"La": {"Vzz_1e21_V_per_m2": -2.33, "asymmetry": 0.34, "Vzz_axis": "at right angles to c", "isotope": "139La", "quadrupole_coupling_size_MHz": 11.6, "highest_NQR_line_MHz": 2.45}, "Pd1": {"Vzz_1e21_V_per_m2": 1.26, "asymmetry": 0.0, "isotope": "105Pd", "quadrupole_coupling_size_MHz": 20.1, "highest_NQR_line_MHz": 6.04}, "Pd2": {"Vzz_1e21_V_per_m2": 1.02, "asymmetry": 0.0, "isotope": "105Pd", "quadrupole_coupling_size_MHz": 16.3, "highest_NQR_line_MHz": 4.9}, "Pd3": {"Vzz_1e21_V_per_m2": 6.75, "asymmetry": 0.57, "isotope": "105Pd", "quadrupole_coupling_size_MHz": 108, "highest_NQR_line_MHz": 30.6}, "Zn": {"Vzz_1e21_V_per_m2": 4.04, "asymmetry": 0.0, "isotope": "67Zn", "quadrupole_coupling_size_MHz": 11.9, "highest_NQR_line_MHz": 3.57}, "Sn1": {"Vzz_1e21_V_per_m2": -4.1, "asymmetry": 0.0}, "Sn2": {"Vzz_1e21_V_per_m2": 1.0, "asymmetry": 0.46}}}, "structure": {"cell": {"a": 4.612, "c": 10.358}, "sites": [["La", "2g", 0, 0.5, 0.2475], ["Pd", "1a", 0, 0, 0], ["Pd", "1b", 0.5, 0.5, 0], ["Pd", "2g", 0, 0.5, 0.6184], ["Zn", "1c", 0.5, 0.5, 0.5], ["Sn", "1d", 0, 0, 0.5], ["Sn", "2g", 0, 0.5, 0.8701]], "relaxed_in": "r²SCAN", "starting_structure": "a calculated one from the Alexandria database"}, "ground_state": {"method": "r²SCAN", "program": "our DFT code", "energy_above_hull_meV_per_atom": 21, "magnetic_order": "none"}, "notes_on_the_results": {"notes": ["The gradient at Pd1, Pd2 and Pd3 is what is left of large parts that cancel. In our repeats of gradients over 0.3 × 10²¹ V/m² that passed our other checks, our DFT code's and VASP's sizes differed by over a quarter at 3 of 36 sites of Pd and 12 of 55 of Pt.", "At Pd1, Pd2, Pd3, Zn, Sn1 and Sn2, a coarser mesh of k-points may change the gradient by up to a quarter, or by 0.04 × 10²¹ V/m² where it is small."]}, "run_times": {"this_property": ["Our DFT code, r²SCAN single point with electric field gradients, 2 runs (10 atoms): 23 s (864 k-points) and 33 s (1,800 k-points) on 16 vCPUs (AMD EPYC)."]}}